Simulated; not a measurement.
{"material": "amorphous SiO₂/largely crystalline HfO₂ with an oxide layer of 50% Pb and 50% Sr", "family": "dipole layers between amorphous silica and largely crystalline hafnia", "design": {"dopant": "Sr", "codopant": "Pb", "share": 50}, "added_cations_1e14_per_cm2": {"Pb": 3.63, "Sr": 3.63}, "method": "Learned potentials made this structure. NEP89 quenched the two films, and PET-MAD relaxed them, and then, with every mass set to 25 u, melted the middle of the stack at 5000 K, held it at 3200 K for 4.5 ps, cooled it to 1400 K in 9 ps and then to 100 K, and relaxed it. r²SCAN at 500 eV (PAW, Γ point, dipole correction) then relaxed it for up to 12 steps, towards 0.12 eV/Å. Atoms tagged 0 stayed where the potentials put them, and those tagged 2 moved as one body. The undoped stacks' and crystalline oxides' values were calculated beforehand in the DFT code, with the same PAW files. A threshold shift is the vacuum step of a blank, which is the same stack with a layer of HfO₂, less this stack's.", "check_against_measurements": "This method missed its check: for six elements, differences between mean shifts were 0.32 V off, where 0.25 was allowed and predicting no change gives 0.44. That supports a large change's direction, and not its size. The other quantities are unchecked. No measured shift was compared for Pb. Measured with Sr alone, in other stacks: the most negative of five caps of unknown dose (Kirsch et al., Applied Physics Letters, 2008), whose shifts were 0.25 to 0.6 V in size (Sivasubramani et al., VLSI Symposium 2007).", "limits": "There is no silicon channel, gate metal or fixed charge, and the layer was put at the interface by hand. The potentials have no explicit long-range electrostatics. PET-MAD's energies favour large dipoles more than r²SCAN's do, so it probably exaggerates differences between layers. The slab's free faces can set its gap. The melt's height is fixed by an assumed volume for each oxide, which the added thickness mostly repeats.", "note": "This is one small glass. Its step scatters from glass to glass by 0.6 to 1.2 V, depending on the layer, so only the mean of many is a prediction. A state's shares are as the DFT code divides it among the atoms, and another division would give other shares.", "zero_of_the_shifts": "The blank only adds HfO₂ to HfO₂, which should shift nothing, yet its vacuum step lies 0.26 ± 0.05 V from that of the stack with no layer, for an unknown cause. So the zero of these shifts is unsure by about that much, and those from the blank were mostly more negative than the measured ones.", "threshold_shift_of_all_cells_V": {"mean": -1.064, "standard_error": 0.081, "cells": 126, "mean_from_the_stack_with_no_layer": -0.791}, "r2SCAN": {"vacuum_step_hafnia_less_silica_eV": -1.055, "slab_gap_eV": 3.505, "highest_filled_state_shares": {"Si": 0.0, "O": 0.95, "Hf": 0.05, "Pb": 0.0, "Sr": 0.0}, "lowest_empty_state_shares": {"Si": 0.01, "O": 0.34, "Hf": 0.03, "Pb": 0.61, "Sr": 0.01}, "threshold_shift_V": -0.878, "largest_force_left_eV_per_angstrom": 0.108, "dopants": {"Pb": {"effective_coordination_number": 3.31, "oxygen_bond_angstrom": 2.322, "share_of_its_oxygens_on_Si": 0.27, "share_of_its_oxygens_on_Hf": 0.8}, "Sr": {"effective_coordination_number": 6.03, "oxygen_bond_angstrom": 2.537, "share_of_its_oxygens_on_Si": 0.57, "share_of_its_oxygens_on_Hf": 0.65}}, "Si_O_Si_bridges": 45, "oxygens_on_one_Si": 8, "O_O_bonds": 0}, "structure_from_the_learned_potentials": {"cell_angstrom": [10.5, 10.5, 29.0], "elements": "Si O O O O Si Si O O O Si O Si O O Si Si O Si Si O O O O O O O Si O O Si O O O O O O O Si O Si Si O O Si O Si O O O O Si O O O O Si O O O Si O O Si O O Si O O Si Si Si O Hf Hf O O O O O O O O Hf O Hf O O O O O Hf O Hf O Hf O O O O O Hf Hf O O Hf Hf O O O O O Hf Hf O O O O Hf Hf O O O O Hf Hf O O O O Hf Hf O O Hf Hf O Hf Hf O O O Hf O O Pb O Sr Sr O Pb Pb O O Pb O Sr O O Sr", "tags": "0000010110110111001010101011001011000011011001010110110111100001101001002212221211111122212121211221211122121112221111221221121112222221122122111111111111111111", "positions_angstrom": [[2.89, 8.423, 5.58], [7.888, 6.806, 5.928], [8.286, 2.009, 6.906], [9.665, 8.575, 5.432], [4.387, 8.602, 5.004], [3.448, 8.965, 16.379], [6.776, 9.222, 8.461], [3.391, 2.459, 10.005], [8.903, 7.322, 13.332], [8.072, 8.752, 7.598], [8.001, 0.028, 10.777], [9.276, 6.447, 10.565], [1.938, 3.24, 6.647], [2.399, 9.122, 12.228], [5.546, 4.729, 10.398], [9.372, 5.16, 9.629], [1.843, 8.073, 8.121], [3.144, 2.26, 6.167], [5.858, 7.624, 11.01], [1.388, 6.0, 6.122], [6.088, 2.295, 10.257], [4.971, 0.527, 5.415], [0.888, 10.337, 10.475], [1.742, 9.541, 5.223], [8.204, 4.107, 10.174], [8.966, 5.626, 8.116], [7.141, 6.98, 11.703], [6.673, 3.732, 9.808], [0.643, 9.047, 7.58], [0.4, 2.81, 6.343], [0.083, 1.157, 9.984], [2.182, 4.626, 5.884], [4.449, 6.792, 11.144], [4.743, 8.914, 15.338], [7.006, 9.18, 5.17], [5.868, 2.868, 5.859], [1.496, 6.551, 7.653], [10.315, 5.756, 5.824], [1.345, 8.845, 11.055], [6.147, 8.138, 9.507], [8.16, 8.385, 6.003], [5.411, 10.46, 11.904], [6.962, 0.426, 11.947], [10.125, 0.452, 5.952], [8.85, 5.644, 6.493], [1.003, 2.365, 10.542], [0.329, 9.528, 6.042], [1.976, 8.143, 9.714], [4.987, 1.571, 7.918], [0.353, 4.567, 9.852], [8.509, 9.046, 11.096], [9.874, 1.693, 6.924], [9.168, 1.136, 10.763], [4.154, 4.846, 12.801], [2.157, 7.042, 5.144], [5.459, 8.836, 12.074], [4.211, 5.155, 11.217], [2.751, 4.798, 10.58], [7.263, 10.495, 9.325], [5.635, 9.435, 7.334], [4.702, 1.822, 6.326], [6.578, 3.609, 8.221], [3.113, 8.473, 7.197], [8.84, 7.533, 11.687], [2.352, 5.655, 18.408], [1.97, 3.516, 8.232], [1.844, 3.642, 9.815], [10.328, 1.296, 8.409], [8.047, 4.34, 6.029], [4.729, 1.692, 9.554], [7.188, 3.207, 6.751], [5.518, 9.542, 5.721], [3.507, 2.194, 22.168], [0.006, 0.723, 23.561], [3.099, 3.977, 14.43], [7.002, 2.193, 22.172], [5.252, 4.681, 23.938], [5.258, 7.122, 23.988], [5.044, 0.645, 19.985], [5.258, 9.93, 23.934], [5.412, 8.6, 20.21], [9.939, 0.301, 17.965], [6.597, 3.8, 18.027], [3.45, 9.771, 19.814], [1.97, 0.352, 19.177], [8.155, 10.475, 17.108], [0.004, 4.721, 21.981], [0.001, 7.445, 22.175], [0.012, 9.972, 21.976], [6.973, 0.339, 15.482], [1.759, 9.927, 23.932], [5.771, 7.451, 18.39], [3.504, 4.722, 21.982], [3.449, 4.544, 19.684], [0.004, 2.196, 22.174], [6.994, 4.723, 19.806], [1.839, 8.642, 20.374], [3.505, 7.442, 22.178], [8.752, 4.681, 23.936], [5.333, 3.499, 20.364], [7.009, 7.44, 22.169], [8.95, 7.27, 17.49], [4.934, 0.649, 15.302], [8.823, 8.766, 16.146], [1.759, 1.869, 23.984], [3.507, 0.723, 23.559], [1.827, 5.843, 16.511], [8.751, 7.125, 23.996], [7.332, 1.08, 18.674], [4.941, 0.993, 17.22], [8.646, 3.73, 20.299], [3.511, 9.967, 21.977], [7.005, 5.975, 23.565], [8.753, 3.311, 22.463], [7.169, 9.025, 18.173], [6.636, 6.838, 16.632], [4.025, 8.718, 17.942], [4.634, 0.296, 10.489], [7.004, 0.725, 23.563], [8.754, 8.561, 22.46], [3.871, 5.522, 15.611], [1.752, 4.677, 23.936], [8.759, 9.934, 23.928], [8.748, 9.32, 20.368], [5.458, 2.167, 18.666], [1.754, 8.558, 22.46], [2.383, 7.815, 16.041], [1.745, 3.673, 20.343], [10.271, 6.147, 16.572], [5.252, 1.874, 23.991], [5.254, 3.313, 22.463], [5.258, 8.559, 22.461], [1.748, 7.12, 23.99], [7.005, 9.971, 21.98], [0.0, 5.973, 23.566], [6.897, 10.082, 19.952], [1.494, 6.037, 14.091], [1.756, 3.311, 22.461], [3.502, 5.973, 23.568], [5.093, 5.89, 19.35], [8.753, 1.874, 23.99], [7.006, 4.718, 21.981], [0.147, 9.71, 19.593], [10.32, 8.073, 18.583], [2.92, 10.45, 15.979], [0.299, 8.128, 14.223], [1.744, 3.145, 13.215], [2.535, 1.149, 12.101], [7.043, 8.382, 14.538], [1.744, 3.916, 15.975], [6.06, 4.729, 15.965], [0.034, 5.038, 19.776], [4.661, 0.535, 13.182], [3.708, 3.134, 18.35], [0.188, 4.641, 12.932], [4.272, 2.528, 14.983], [3.557, 7.37, 13.565], [0.144, 8.033, 11.77], [7.694, 6.462, 19.016], [1.965, 1.808, 17.282]]}, "structure_after_r2SCAN": {"cell_angstrom": [10.5, 10.5, 29.0], "elements": "Si O O O O Si Si O O O Si O Si O O Si Si O Si Si O O O O O O O Si O O Si O O O O O O O Si O Si Si O O Si O Si O O O O Si O O O O Si O O O Si O O Si O O Si O O Si Si Si O Hf Hf O O O O O O O O Hf O Hf O O O O O Hf O Hf O Hf O O O O O Hf Hf O O Hf Hf O O O O O Hf Hf O O O O Hf Hf O O O O Hf Hf O O O O Hf Hf O O Hf Hf O Hf Hf O O O Hf O O Pb O Sr Sr O Pb Pb O O Pb O Sr O O Sr", "tags": "0000010110110111001010101011001011000011011001010110110111100001101001002212221211111122212121211221211122121112221111221221121112222221122122111111111111111111", "positions_angstrom": [[2.89, 8.423, 5.58], [7.888, 6.806, 5.928], [8.286, 2.009, 6.906], [9.665, 8.575, 5.432], [4.387, 8.602, 5.004], [3.564, 9.317, 16.196], [6.776, 9.222, 8.461], [3.393, 2.508, 10.018], [8.979, 7.425, 13.318], [8.072, 8.752, 7.598], [8.012, 0.074, 10.74], [9.231, 6.481, 10.559], [1.938, 3.24, 6.647], [2.394, 9.229, 12.203], [5.587, 4.832, 10.328], [9.377, 5.192, 9.635], [1.843, 8.073, 8.121], [3.144, 2.26, 6.167], [5.887, 7.691, 11.012], [1.388, 6.0, 6.122], [6.062, 2.36, 10.275], [4.971, 0.527, 5.415], [0.922, 10.404, 10.441], [1.742, 9.541, 5.223], [8.222, 4.12, 10.172], [8.966, 5.626, 8.116], [7.144, 7.071, 11.769], [6.686, 3.773, 9.799], [0.643, 9.047, 7.58], [0.4, 2.81, 6.343], [0.096, 1.211, 9.978], [2.182, 4.626, 5.884], [4.457, 6.903, 11.052], [4.893, 9.25, 15.212], [7.006, 9.18, 5.17], [5.868, 2.868, 5.859], [1.496, 6.551, 7.653], [10.315, 5.756, 5.824], [1.369, 8.916, 11.012], [6.201, 8.133, 9.5], [8.16, 8.385, 6.003], [5.411, 10.555, 11.835], [6.976, 0.481, 11.914], [10.125, 0.452, 5.952], [8.85, 5.644, 6.493], [0.998, 2.429, 10.533], [0.329, 9.528, 6.042], [2.014, 8.18, 9.704], [4.987, 1.571, 7.918], [0.369, 4.638, 9.854], [8.504, 9.097, 11.083], [9.874, 1.693, 6.924], [9.184, 1.175, 10.763], [4.23, 5.0, 12.701], [2.157, 7.042, 5.144], [5.459, 8.933, 12.036], [4.238, 5.27, 11.118], [2.789, 4.874, 10.498], [7.264, 10.521, 9.298], [5.635, 9.435, 7.334], [4.702, 1.822, 6.326], [6.578, 3.609, 8.221], [3.113, 8.473, 7.197], [8.88, 7.598, 11.679], [2.497, 6.107, 18.217], [1.97, 3.516, 8.232], [1.843, 3.704, 9.809], [10.328, 1.296, 8.409], [8.047, 4.34, 6.029], [4.719, 1.741, 9.54], [7.188, 3.207, 6.751], [5.518, 9.542, 5.721], [3.675, 2.718, 21.943], [0.174, 1.248, 23.336], [3.176, 4.247, 14.312], [7.17, 2.718, 21.948], [5.42, 5.205, 23.713], [5.426, 7.647, 23.764], [5.222, 1.124, 19.79], [5.426, 10.455, 23.709], [5.579, 9.08, 19.985], [10.133, 0.748, 17.706], [6.76, 4.238, 17.805], [3.619, 10.251, 19.602], [2.137, 0.835, 19.0], [8.327, 10.904, 16.884], [0.172, 5.246, 21.756], [0.169, 7.969, 21.951], [0.18, 10.497, 21.752], [7.11, 0.74, 15.284], [1.927, 10.452, 23.707], [5.915, 7.914, 18.19], [3.672, 5.247, 21.758], [3.615, 4.991, 19.457], [0.172, 2.721, 21.95], [7.141, 5.186, 19.585], [2.003, 9.128, 20.15], [3.673, 7.967, 21.953], [8.92, 5.206, 23.712], [5.496, 3.96, 20.134], [7.177, 7.965, 21.945], [9.087, 7.713, 17.301], [5.07, 0.982, 15.168], [8.965, 9.179, 15.934], [1.927, 2.394, 23.76], [3.675, 1.248, 23.334], [1.946, 6.204, 16.34], [8.919, 7.65, 23.771], [7.494, 1.526, 18.421], [5.034, 1.344, 17.074], [8.804, 4.212, 20.069], [3.679, 10.492, 21.753], [7.173, 6.499, 23.34], [8.921, 3.836, 22.238], [7.349, 9.464, 17.96], [6.762, 7.262, 16.433], [4.12, 9.106, 17.761], [4.647, 0.32, 10.412], [7.172, 1.25, 23.339], [8.922, 9.085, 22.236], [3.976, 5.826, 15.449], [1.92, 5.202, 23.712], [8.927, 10.458, 23.704], [8.922, 9.816, 20.139], [5.604, 2.609, 18.44], [1.922, 9.083, 22.236], [2.525, 8.152, 15.814], [1.9, 4.144, 20.116], [10.403, 6.587, 16.364], [5.42, 2.399, 23.766], [5.422, 3.838, 22.238], [5.426, 9.084, 22.237], [1.916, 7.644, 23.766], [7.173, 10.495, 21.755], [0.168, 6.498, 23.341], [7.065, 10.554, 19.724], [1.609, 6.277, 13.957], [1.924, 3.836, 22.236], [3.67, 6.497, 23.343], [5.236, 6.344, 19.118], [8.921, 2.398, 23.765], [7.174, 5.243, 21.757], [0.32, 10.174, 19.376], [10.46, 8.538, 18.363], [3.025, 10.787, 15.781], [0.38, 8.354, 14.129], [1.796, 3.354, 13.16], [2.508, 1.27, 12.143], [7.167, 8.749, 14.346], [1.801, 4.272, 15.853], [6.204, 5.164, 15.759], [0.191, 5.48, 19.535], [4.675, 0.711, 13.076], [3.869, 3.584, 18.115], [0.196, 4.834, 13.006], [4.349, 2.809, 14.828], [3.684, 7.586, 13.484], [0.157, 8.093, 11.679], [7.83, 6.926, 18.819], [2.081, 2.18, 17.082]]}, "run_times": ["melt and quench of 2 cells with the learned potential PET-MAD, 64 runs (160 atoms): 3,573 to 6,079 s each on 4 vCPUs (AMD EPYC, Intel Xeon).", "r²SCAN relaxation, 128 runs (160 atoms): 104 to 586 s each on 16 vCPUs (AMD EPYC, Intel Xeon).", "HSE06 single point, 4 runs (160 atoms): 405 to 635 s each on 16 vCPUs (AMD EPYC)."]}